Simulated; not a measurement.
{"formula": "Ti4AlC2Sb", "space_group": "P-6m2", "property": "electric field gradients and quadrupole couplings", "method": {"name": "r²SCAN", "program": "dft", "known_error": "In our tests on 74 crystals, 83 quadrupole couplings of various elements lay typically 10% from the measured ones, and within 25% four times in five, though small ones can be far off."}, "notes": ["The gradients are for atoms at rest. Vzz is the tensor's principal value of largest size. A coupling is the size of eQVzz/h, for the isotope's tabulated quadrupole moment Q (Stone, IAEA, INDC(NDS)-0833, 2021). A site's number counts its element's sites in the structure's order.", "Spin–orbit coupling is left out, which can move the gradients at and beside Sb. In our tests it moved some heavy elements' by next to nothing, and Bi's in Bi₂Se₃ by over half."], "caution": "Some of these results are doubtful; see the notes after them.", "structure": {"cell": {"a": 3.14, "c": 13.493}, "sites": [["Ti", "2g", 0, 0, 0.3327], ["Ti", "2h", "1/3", "2/3", 0.1668], ["Al", "1a", 0, 0, 0], ["C", "2i", "2/3", "1/3", 0.2503], ["Sb", "1d", "1/3", "2/3", 0.5]], "relaxed_in": "r²SCAN", "starting_structure": "a calculated one from the Open Quantum Materials Database"}, "values": {"sites": {"Ti1": {"Vzz_1e21_V_per_m2": 2.42, "asymmetry": 0.0, "isotope": "49Ti", "quadrupole_coupling_size_MHz": 14.4, "highest_NQR_line_MHz": 3.09}, "Ti2": {"Vzz_1e21_V_per_m2": 2.08, "asymmetry": 0.0, "isotope": "49Ti", "quadrupole_coupling_size_MHz": 12.4, "highest_NQR_line_MHz": 2.66}, "Al": {"Vzz_1e21_V_per_m2": -4.69, "asymmetry": 0.0, "isotope": "27Al", "quadrupole_coupling_size_MHz": 16.6, "highest_NQR_line_MHz": 4.99}, "C": {"Vzz_1e21_V_per_m2": 0.19, "asymmetry": 0.0}, "Sb": {"Vzz_1e21_V_per_m2": -26.6, "asymmetry": 0.0, "Vzz_axis": "along c", "isotope": "121Sb", "quadrupole_coupling_size_MHz": 350, "highest_NQR_line_MHz": 105}}}, "ground_state": {"method": "r²SCAN", "program": "dft", "energy_above_hull_meV_per_atom": 43, "magnetic_order": "none"}, "notes_on_the_results": {"notes": ["By Löwdin's projections, Sb's p orbital along the axis of Vzz holds 1.40 electrons, and the two across it 1.09 each on average. These counts move charge from anions to cations, so they compare only between sites with like neighbours, and to about 0.03 electron. In our tests such counts followed large changes of a gradient, but not always those of about 10%.", "At Ti1, Ti2, Al and C, a coarser mesh of k-points may change the gradient by up to a quarter, or by 0.04 × 10²¹ V/m² where it is small."]}, "run_times": {"this_property": ["r²SCAN single point with electric field gradients (8 atoms, 4,056 k-points): 15 s on 16 vCPUs (AMD EPYC).", "r²SCAN single point with electric field gradients (8 atoms, 2,000 k-points): 22 s on 4 vCPUs (AMD EPYC).", "r²SCAN single point (8 atoms, 1,024 k-points): 17 s on 4 vCPUs (AMD EPYC).", "Together these used 6.6 vCPU-minutes."]}}